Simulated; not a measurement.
{"step": "Ti(CH3C(CH3)O)* → Ti* + CH3C(CH3)O*", "face": "Ti₅Si₃(0001)", "about": "Part of a network of reactions for the thermal atomic layer deposition of Ti5Si3 on itself. The slab was cut from the crystal at rev-vdW-DF2's lattice (a = 7.444, c = 5.105 Å), and is 7.7 Å thick, with its lowest 53% of atoms held and Si and Ti outermost. In rev-vdW-DF2 it had the lowest surface energy of 13 endings of 3 low-index faces that aren't polar, each in its smallest cell, at chemical potentials midway between those of the film's equilibria with its two neighbouring solids. It's a magnet in rev-vdW-DF2, with up to 0.3 μB on an atom, and the learned potentials that proposed its structures take no spin. In rev-vdW-DF2's tests of this slab with Cl, CO and an adatom, a finer k-mesh than the energies' moved an energy of adsorption by up to 0.005 eV (0.2%), and more held layers by 0.08 eV (3.8%), where the percentages are of those energies' mean size. The moments lie in the slab's held underside, and the calculated crystal has none. They vary by a few μB a cell with the method and the k-mesh, at little cost in energy. r²SCAN+rVV10 would make the clean slab a stronger magnet, and 10 meV an atom lower than without spin, but that state isn't used.", "method": "Plane-wave PAW DFT in our DFT code. rev-vdW-DF2 made the structures and vibrations, from starts that learned potentials proposed, and r²SCAN+rVV10, optB88-vdW and RPBE are single points on those structures. optB88-vdW is close kin to rev-vdW-DF2, so their agreement shows little, and RPBE has no dispersion, so it binds large fragments too weakly. A star marks what is adsorbed. Each fragment is alone in its cell on a clean face, where a film that grows is crowded and rough. Energies are electronic, with no zero-point energy unless they say so. The slab is Ti54Si36, with its lowest 48 atoms held, in a cell of 1.44 nm² by 25 Å, with a dipole correction. Its k-mesh is 2×2 shifted for structures and 3×3 shifted for energies, which are extrapolated from a Gaussian smearing of 0.2 eV. Each energy had a search for lower electronic states. rev-vdW-DF2's also tested for a magnet, and the other methods have spin only where it found one. Wavenumbers are with the slab held still, so by the reduced mass the stretch of a bond to one of its atoms is too low, by up to about half where that atom is much the lighter. Reactants and products are each at their lowest found, and apart, from runs that aren't among those timed here. Atoms count as bonded within 1.22 times the sum of their covalent radii plus 0.1 Å, and hollows of different stacking aren't told apart.", "search": "The learned potential PET-MAD began 18 scans and 40 guesses with the bonds half made, and refined the lowest, which it also tried at 24 other places. Another learned potential climbed from 32 copies of the lowest tops. DFT tried 2 of the lowest paths, and a lower one may exist. Moves between sites and conformers are taken to be faster than the step. One calculator jumped between all these structures, which is the likely cause of any warning on its trajectory's energy.", "known_errors": ["Against 15 barriers of small molecules on Ru, Rh, Ir and NiAl, derived from measurements (three are those of functionals that match molecular beams, one of them RPBE), the mean absolute error was 0.41 eV (46% of the mean size) in rev-vdW-DF2, 0.50 (55%) in r²SCAN+rVV10, 0.35 (39%) in optB88-vdW and 0.16 (18%) in RPBE. On average rev-vdW-DF2 put the 7 from the gas 0.56 eV (77%) too low, the 5 splittings on the surface 0.29 eV (31%) too low and the 3 recombinations 0.28 eV (22%) too high. In rev-vdW-DF2, 29 differences between them of over 0.2 eV (0.87 on average) were 58% off, and 86% had the right sign. So rev-vdW-DF2 missed our pass mark (0.2 eV and 25%, with differences under 50% off and 85% right in sign). RPBE met it. Trends between faces are barely tested. No measured case had a halogen, a precursor or a large ligand, or was on Mo or a silicide.", "In all 26 whole reactions that were checked against tabulated enthalpies (of metal halides, carbonyls and RuO₄), all four methods put the way from the gaseous precursor to the film too far uphill, by a mean 1.6 to 1.9 eV a molecule (47% to 57% of the mean size). Their spread doesn't show this error, and how it's shared among the steps is unknown.", "A random 162 steps were searched again on PET-MAD alone, about three times as hard and from another seed. In rev-vdW-DF2 its top was over 0.1 eV lower (about 14% of a typical barrier) in 24, and that much higher in 11. Only 10 of the lower ones were converged saddles that lead to the products, and those were at most 0.5 eV lower.", "As a test of the program alone, VASP made r²SCAN+rVV10 single points on the same structures for 1099 steps of smaller fragments without spin. Its barriers differed from our DFT code's by a mean 0.004 eV (0.6% of their mean size), and by at most 0.03."], "outcome": "The top is a saddle that was converged on DFT's forces, with a negative curvature along its mode. DFT relaxations from its two sides gave the structures before and after it. Those could stop at 0.05 eV/Å, so either may be a shelf and no true minimum.", "top_above_the_reactants_eV": {"rev-vdW-DF2": 0.53, "r²SCAN+rVV10": 0.59, "optB88-vdW": 0.56, "RPBE": 0.63, "range": "0.10 eV, 17% of their mean size (0.06 eV without RPBE)"}, "reaction_energy_eV": {"rev-vdW-DF2": 0.06, "r²SCAN+rVV10": 0.1, "optB88-vdW": 0.02, "RPBE": -0.08, "range": "0.18 eV, of values near zero (0.08 eV without RPBE)", "signs": "differ, but only by RPBE's"}, "rates": {"about": "By transition-state theory, at kT/h over the highest in free energy of the top and the two sides, with no tunnelling, diffusion or count of equivalent paths. Where two fragments meet, a constant is per site, and is to be multiplied by both coverages. The adsorbate's atoms vibrate harmonically on a rigid slab, with imaginary modes and those under 50 cm⁻¹ raised to that, which understates the entropy of what is loosely bound.", "°C": [200, 300, 400], "forward": {"rev-vdW-DF2_zero_point_change_to_the_top_eV": 0.0, "rev-vdW-DF2_prefactor_over_the_top_at_300_°C_per_s": "2.2e+12", "log10_rate_constant_per_s": {"rev-vdW-DF2": [6.7, 7.7, 8.4], "r²SCAN+rVV10": [6.0, 7.1, 7.9], "optB88-vdW": [6.3, 7.4, 8.1], "RPBE": [5.6, 6.8, 7.6], "range": [1.1, 0.9, 0.8], "range_without_RPBE": [0.7, 0.6, 0.5]}}, "backward": {"rev-vdW-DF2_zero_point_change_to_the_top_eV": -0.01, "rev-vdW-DF2_prefactor_over_the_top_at_300_°C_per_s": "8.7e+11", "log10_rate_constant_per_s": {"rev-vdW-DF2": [7.1, 8.0, 8.5], "r²SCAN+rVV10": [6.9, 7.7, 8.3], "optB88-vdW": [6.3, 7.3, 8.0], "RPBE": [4.5, 5.8, 6.7], "range": [2.6, 2.2, 1.8], "range_without_RPBE": [0.8, 0.7, 0.5]}}}, "in_rev-vdW-DF2": {"apart": {"Ti(CH3C(CH3)O)*": "Ti to 3 Si and 3 Ti; C to 1 Ti; H to 1 Ti; C to 2 Ti; O to 1 Ti", "Ti*": "Ti to 3 Si and 4 Ti", "CH3C(CH3)O*": "C to 1 Ti; O to 3 Ti"}, "along_the_path": {"before": {"eV_against_the_top_on_the_structures_mesh": -0.46, "parting_Ti1–O11_Å": 2.15, "bonded": "Ti to 3 Si and 3 Ti; C to 1 Ti; H to 1 Ti; C to 2 Ti; O to 1 Ti"}, "top": {"eV_against_the_top_on_the_structures_mesh": 0.0, "parting_Ti1–O11_Å": 3.75, "bonded": "Ti to 3 Si and 4 Ti; C to 1 Ti (×2); H to 1 Ti (×2); C to 2 Ti; O to 1 Ti"}, "after": {"eV_against_the_top_on_the_structures_mesh": -0.39, "parting_Ti1–O11_Å": 4.34, "bonded": "Ti to 3 Si and 4 Ti; C to 1 Ti (×2); H to 1 Ti; O to 3 Ti"}}, "at_the_top": {"bonds_to_the_slab_Å": {"Ti1–Ti(s)": [2.48, 3.0, 3.14, 3.22], "Ti1–Si(s)": [2.56, 2.57, 2.57], "C2–Ti(s)": [2.49], "H5–Ti(s)": [2.06], "C6–Ti(s)": [2.27, 2.39], "C7–Ti(s)": [2.52], "H8–Ti(s)": [2.09], "O11–Ti(s)": [1.88]}, "own_bonds_Å": {"C2–C6": 1.52, "C6–C7": 1.53, "C6–O11": 1.41}, "bader_charge_e": -0.17, "bader_charges_e": {"Ti1": 0.86, "C2": -0.06, "C6": 0.11, "C7": -0.04, "O11": -1.11}, "work_function_eV": {"clean": 4.54, "with_it": 3.77}, "d_band_centre_of_the_bonded_atoms_when_clean_eV": 0.99, "moment_of_the_cell_μB": {"clean": 2.07, "with_it": 3.78}, "largest_move_of_a_slab_atom_Å": 0.31, "wavenumbers_cm-1": "117i 130 142 176 182 204 234 236 274 298 321 422 448 554 786 898 940 971 1047 1102 1127 1337 1358 1360 1373 1496 1525 2618 2635 2936 2940 3032 3044", "structure_Å": "Ti1 0.00 0.00 1.19; C2 -4.32 -1.47 2.32; H3 -3.65 -1.22 3.17; H4 -5.20 -2.01 2.69; H5 -3.68 -2.21 1.75; C6 -4.72 -0.18 1.61; C7 -5.86 0.51 2.36; H8 -6.36 1.35 1.80; H9 -6.66 -0.19 2.65; H10 -5.45 1.02 3.24; O11 -3.66 0.74 1.50; Ti(s) 0.10 0.03 -1.29; Ti(s) 2.21 1.86 -0.22; Ti(s) 0.57 -2.77 -0.19; Ti(s) -2.57 0.96 -0.02; Si(s) 2.19 -0.82 0.12; Si(s) -1.70 -1.46 -0.08; Si(s) -0.27 2.29 0.07; Ti(s) -4.33 -1.75 -0.15; Ti(s) -5.76 0.82 -0.14"}}, "doubts": ["Some of these results are doubtful; see the notes after them."], "notes_on_the_results": {"doubts": ["Ti(CH3C(CH3)O)* has no spin in r²SCAN+rVV10, which would make the slab a stronger magnet. Its energy includes rev-vdW-DF2's change with spin less the clean slab's, of -0.08 eV.", "Ti* has no spin in r²SCAN+rVV10, which would make the slab a stronger magnet. Its energy includes rev-vdW-DF2's change with spin less the clean slab's, of -0.09 eV.", "CH3C(CH3)O* has no spin in r²SCAN+rVV10, which would make the slab a stronger magnet. Its energy includes rev-vdW-DF2's change with spin less the clean slab's, of -0.03 eV.", "CH3C(CH3)O* had the program's warning on its electronic state: unconfirmed state.", "The top has no spin in r²SCAN+rVV10, which would make the slab a stronger magnet. Its energy includes rev-vdW-DF2's change with spin less the clean slab's, of -0.05 eV."]}, "run_times": ["a search for a fragment's poses with the learned potential PET-MAD (101 atoms): 889 s on 16 vCPUs (Intel Xeon).", "a search for a step's saddles with the learned potential PET-MAD (101 atoms): 2,263 s on 16 vCPUs (Intel Xeon).", "rev-vdW-DF2 search for a saddle and its ends in our DFT code, with the learned potential PET-MAD choosing the steps, 2 runs (101 atoms): 2,759 to 3,299 s each on 16 vCPUs (AMD EPYC, Intel Xeon).", "rev-vdW-DF2 relaxation of a slab in our DFT code (90 atoms): 360 s on 16 vCPUs (AMD EPYC).", "rev-vdW-DF2 single point on a slab in our DFT code, with a search for lower electronic states, 4 runs (90 to 101 atoms): 38 to 9,352 s each on 16 vCPUs (AMD EPYC, Intel Xeon).", "r²SCAN+rVV10 single point on a slab in our DFT code, with a search for lower electronic states, 2 runs (90 to 101 atoms): 179 to 334 s each on 16 vCPUs (AMD EPYC, Intel Xeon).", "optB88-vdW single point on a slab in our DFT code, with a search for lower electronic states (90 atoms): 889 s on 16 vCPUs (AMD EPYC).", "RPBE single point on a slab in our DFT code, with a search for lower electronic states (90 atoms): 1,175 s on 16 vCPUs (AMD EPYC).", "searches for saddles and their ends with a learned potential, and not DFT (101 atoms): 43 s on one shared H100.", "rev-vdW-DF2 single point on a slab in our DFT code, with a search for lower electronic states (101 atoms): 570 s on 32 vCPUs (AMD EPYC).", "optB88-vdW single point on a slab in our DFT code, with a search for lower electronic states (101 atoms): 559 s on 32 vCPUs (AMD EPYC).", "RPBE single point on a slab in our DFT code, with a search for lower electronic states (101 atoms): 307 s on 32 vCPUs (AMD EPYC).", "rev-vdW-DF2 force constants of an adsorbate by finite differences in our DFT code, 2 runs (101 atoms): 1,426 to 1,722 s each on 16 vCPUs (AMD EPYC)."]}